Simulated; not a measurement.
{"formula": "Ti11Co4Pd9", "space_group": "Cmmm", "property": "magnetic ground state among collinear orders", "method": {"name": "r²SCAN", "program": "dft", "known_error": "On metals of V to Ni other than oxides and halides in our tests, it told rightly whether a magnet has a net moment or is an antiferromagnet in 82 of 96, made strong magnets' net moments 14% too large on average, and gave moments to 13 of 22 that have no magnetic order. Its competing phases and elements may have used any of our builds. Put on one zero, their energies agreed within 0.13 meV per atom in nine of ten, but about one magnetic run in fifty ended in another state."}, "notes": ["The moments are spins alone, and a site's is that within a sphere whose radius is about 0.4 of its atom's shortest bond.", "A label such as Ti1 counts that element's sites, in the structure's order.", "The polarisation is averaged over about 0.1 eV.", "Moments that are too large can reverse the polarisation's sign, as they do in iron.", "r²SCAN puts the magnetic metals Cr, Fe and Co too low in energy beside many of their compounds, so one that has been made can seem unstable, most of all where that element is among its competing phases.", "In our tests r²SCAN made most magnetic metals' net moments too large, a few by over half. A weak moment can be several times too large, and even a large one may not be real."], "caution": "Some of these results are doubtful; see the notes after them.", "structure": {"cell": {"a": 13.059, "b": 18.744, "c": 2.864}, "sites": [["Ti", "2a", 0, 0, 0], ["Ti", "4g", 0.3089, 0, 0], ["Ti", "4i", 0, 0.1517, 0], ["Ti", "4i", 0, 0.3663, 0], ["Ti", "8p", 0.2475, 0.1716, 0], ["Co", "8q", 0.1462, 0.3978, 0.5], ["Pd", "2c", 0.5, 0, 0.5], ["Pd", "8q", 0.1063, 0.2542, 0.5], ["Pd", "8q", 0.1482, 0.0739, 0.5]], "relaxed_in": "r²SCAN", "starting_structure": "a calculated one from the Alexandria database"}, "values": {"magnetic_order": "ferromagnetic", "kind_of_order_is_decided_in_this_method": false, "net_moment_μB_per_formula_unit": 2.27, "magnetisation_T": 0.075, "site_moments_μB": {"Ti1": 0.68, "Ti2": -0.11, "Ti3": 0.6, "Ti4": -0.11, "Ti5": -0.1, "Co": 0.33}, "spin_polarisation_at_fermi_level_percent": 6, "list_of_orders": [{"order": "parallel spins", "energy_meV_per_magnetic_atom": 0}, {"order": "spins opposed in none of the Ti1–Ti3 pairs at 2.84 Å, none of the Co–Co pairs at 3.82 Å, all of the Co–Ti3 pairs at 4.93 Å and none at 5.19 Å", "energy_meV_per_magnetic_atom": 0.0}, {"order": "spins opposed in none of the Ti1–Ti3 pairs at 2.84 Å, half of the Co–Co pairs at 3.82 Å, half of the Co–Ti3 pairs at 4.93 Å and half at 5.19 Å", "energy_meV_per_magnetic_atom": 0.8}, {"order": "spins opposed in all of the Ti1–Ti3 pairs at 2.84 Å, none of the Co–Co pairs at 3.82 Å, all of the Co–Ti3 pairs at 4.93 Å and none at 5.19 Å (0.3 to 0.8 μB on Ti)", "energy_meV_per_magnetic_atom": 26}]}, "ground_state": {"method": "r²SCAN", "program": "dft", "energy_above_hull_meV_per_atom": 43}, "notes_on_the_results": {"notes": ["By their coarse meshes of k-points, the list's energies can be several meV off.", "The magnetic order is undecided, since the lowest states are too close to rank with confidence. One of them has opposed spins and no net moment, and the values are for another.", "This is the lowest state found from 45 collinear starts. The list's distances and energies, per magnetic atom, are from rougher runs with fewer k-points, on the structure relaxed from parallel spins. With the full k-points, and relaxed only where that promised a gain, the best other state lies within 0.1 meV per magnetic atom of it. The list leaves out further states, from +1.1 up. The atoms that count as magnetic here are 3/11 of the Ti."]}}